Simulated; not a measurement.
{"formula": "V4S9Br4", "space_group": "P4/nmm", "property": "relaxed structure and formation energy", "method": {"name": "r²SCAN+rVV10", "program": "dft", "known_error": "On layered crystals in our tests, it missed measured formation enthalpies by 0.08 eV per atom and volumes by 1.9% on average. Its competing phases and elements may have used any of our builds. Put on one zero, their energies agreed within 0.13 meV per atom in nine of ten, but about one magnetic run in fifty ended in another state."}, "notes": ["The hull is built from a list of measured and predicted phases of these elements, in the same method. Most of those were relaxed by a learned potential and then loosely by DFT, which in a few left the potential's cell as it was.", "In our tests the cohesive energies of 22 transition metals missed by 0.4 eV per atom on average, and a compound carries its elements' errors in proportion.", "A label such as S1 counts that element's sites, in the structure's order.", "The formation energy is relative to bcc V, orthorhombic S₈ and solid Br₂.", "Our list of phases has no other structure of this formula, so none was compared.", "Without a U, the gap in r²SCAN+rVV10 of a compound with moments on an open d shell can be several times too narrow.", "r²SCAN+rVV10 can choose the wrong magnetic order, or give one to a crystal that really has none."], "caution": "Some of these results are doubtful; see the notes after them.", "structure": {"origin_choice": 2, "cell": {"a": 10.92, "c": 7.021}, "sites": [["V", "8j", 0.1111, 0.1111, 0.1252], ["S", "2c", 0.25, 0.25, 0.9777], ["S", "8i", 0.25, 0.0354, 0.3588], ["S", "8i", 0.25, 0.5578, 0.1094], ["Br", "8j", 0.0519, 0.0519, 0.7768]], "relaxed_in": "r²SCAN+rVV10", "before_relaxation": {"source": "a calculated one from the Materials Project", "space_group": "P4/nmm", "origin_choice": 2, "cell": {"a": 10.939, "c": 7.261}, "sites": [["V", "8j", 0.1133, 0.1133, 0.1223], ["S", "2c", 0.25, 0.25, 0.9799], ["S", "8i", 0.25, 0.0369, 0.3489], ["S", "8i", 0.25, 0.5565, 0.11], ["Br", "8j", 0.052, 0.052, 0.785]]}}, "values": {"formation_energy_eV_per_atom": -0.895, "energy_above_hull_meV_per_atom": 0, "cohesive_energy_eV_per_atom": 4.03, "band_gap_eV": 0.93, "gap_is_direct": true, "least_direct_gap_eV": 0.93, "density_g_per_cm3": 3.22, "volume_Å3_per_atom": 24.62, "magnetic_order": "antiferromagnetic", "kind_of_order_is_decided_in_this_method": true, "net_moment_μB_per_formula_unit": 0.0, "dimensions_of_bonding": 2, "is_polar": false, "nearest_neighbours_Å": {"S–S": 2.03, "V–S": 2.38, "V–Br": 2.61}, "neighbours": {"V": "5 S (3 at 2.38 and 2 at 2.39 Å), 2 Br at 2.61 Å and 2 V at 3.03 Å [distorted VS₅Br₂ pentagonal bipyramid]", "S1": "4 V at 2.38 Å", "S2": "1 S at 2.03 Å and 2 V at 2.38 Å", "S3": "1 S at 2.03 Å and 2 V at 2.39 Å", "Br": "2 V at 2.61 Å (95° apart)"}, "lowest_mixture_of_other_formulas": [{"formula": "VS4", "space_group": "C2/c", "share_of_atoms": 0.58, "formation_energy_eV_per_atom": -0.661, "structure_is_from": "the Materials Project"}, {"formula": "VBr3", "space_group": "R-3", "share_of_atoms": 0.314, "formation_energy_eV_per_atom": -1.164, "structure_is_by_analogy": true}, {"formula": "V5S8", "space_group": "C2/m", "share_of_atoms": 0.106, "formation_energy_eV_per_atom": -1.218, "structure_is_from": "the Materials Project"}], "energy_above_that_mixture_meV_per_atom": -17}, "notes_on_the_results": {"notes": ["DFT reaches this structure both by itself and after a learned potential has taken the relaxation's first steps. No distortion of lower symmetry was looked for, except any that an order of spins or orbitals brings, so the crystal may be unstable against one.", "Through its 5 S and 2 Br, V shares faces with 2 V, an edge with 1 V, and a corner with 1 V.", "The strongest bonds, judged by their lengths, form layers, and the shortest contact between those is S–Br at 3.65 Å.", "The relaxed crystal is itself among the listed phases, one from the Materials Project, and the Materials Project or the COD lists a sample in its space group.", "In its magnetic order, a distortion shifts atoms by up to 0.03 Å, which is averaged out in the structure that is given.", "The band gap is direct, at X."]}, "run_times": {"relaxation_and_ground_state": ["The learned potential PET-OMat, first guess at the structure, which DFT may not use (34 atoms): 12 s on 4 vCPUs (AMD EPYC).", "r²SCAN+rVV10 single point, 33 runs (spin-polarised): from 13 s to 75 s (both of those: 34 atoms, 24 k-points, light settings) on 16 vCPUs, summing to 15 min.", "r²SCAN+rVV10 single point (34 atoms, 24 k-points, light settings): 25 s on 4 vCPUs (AMD EPYC).", "r²SCAN+rVV10 relaxation, 8 runs (34 atoms, spin-polarised): from 20 s (24 k-points, 2 steps) to 2.3 min (24 k-points, 7 steps) on 16 vCPUs (AMD EPYC), summing to 6.9 min.", "r²SCAN+rVV10 single point (34 atoms, 16 k-points, spin-polarised): 17 s on 16 vCPUs (AMD EPYC).", "r²SCAN+rVV10 relaxation (34 atoms, 54 k-points, spin-polarised, 9 steps): 71 s on 16 vCPUs (AMD EPYC).", "r²SCAN+rVV10 single point with band energies, 2 runs (34 atoms, 54 k-points, spin-polarised): 55 s (bands at 22 k-points) and 76 s (bands at 71 k-points) on 16 vCPUs (AMD EPYC).", "Together these used 6.9 vCPU-hours."]}}